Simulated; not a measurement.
{"formula": "Ta2Mn5AlB2", "space_group": "P4/mbm", "property": "plasma frequency and Fermi velocity", "method": {"name": "r²SCAN", "program": "The DFT code and BoltzTraP2 26.3.1", "known_error": "In our tests on 28 metals, its plasma frequencies missed the measured ones by 13% in the median and were mostly too high, most of all in the magnets Fe and FeSn, at 1.7 and 2.6 times the measured."}, "notes": ["BoltzTraP2 interpolated the bands from 609 irreducible k-points. The sums over the Fermi surface are at 300 K, without spin–orbit coupling. The plasma frequency is Drude's, unscreened. All electrons are taken to have one mean free path λ, which isn't calculated. Correlations that make electrons heavier are left out.", "These are the figures of the magnetic order that is given, and can change much with that order.", "The remaining notes are on the crystal's structure and ground state.", "r²SCAN can give a metal moments that are too large, or that the real one lacks, and can choose the wrong order."], "caution": "The crystal's structure or ground state is in some doubt; see the notes after the results.", "structure": {"cell": {"a": 8.594, "c": 3.151}, "sites": [["Ta", "4g", 0.1751, 0.6751, 0], ["Mn", "2c", 0, 0.5, 0.5], ["Mn", "8j", 0.0679, 0.2212, 0.5], ["Al", "2a", 0, 0, 0], ["B", "4g", 0.3799, 0.8799, 0]], "relaxed_in": "r²SCAN", "starting_structure": "a calculated one from the Alexandria database"}, "values": {"plasma_frequency_eV": 2.83, "rms_fermi_velocity_1e5_m_per_s": 3.05, "resistivity_times_mean_free_path_1e-16_ohm_m2": 22.0, "lowest_plasma_frequency_eV": 1.94, "highest_plasma_frequency_eV": 4.07, "resistivity_times_mean_free_path_along_best_axis_1e-16_ohm_m2": 12.3, "resistivity_times_mean_free_path_along_worst_axis_1e-16_ohm_m2": 36.5, "spin_polarisation_of_current_percent": 30}, "ground_state": {"method": "r²SCAN", "program": "dft", "energy_above_hull_meV_per_atom": 84, "magnetic_order": "ferromagnetic", "kind_of_order_is_decided_in_this_method": false}, "notes_on_the_results": {"notes": ["The plasma frequency is 1.94 eV in the ab plane and 4.07 along c, with a root mean square of 2.83.", "The resistivity times λ is 36.5 × 10⁻¹⁶ Ω m² in the ab plane and 12.3 along c, with a harmonic mean of 22.0.", "The mean plasma frequency is 2.29 eV for the majority spin and 1.68 eV for the minority spin, which add in squares. In these sums the two spins have 0.10 and 0.28 states per eV and atom, with root-mean-square velocities of 4.77 and 2.11 × 10⁵ m/s. With one relaxation time, the current's spin polarisation is 30%, in favour of the majority spin.", "The remaining notes are on the crystal's structure and ground state.", "The magnetic order is undecided, since the lowest states are too close to rank with confidence."]}, "run_times": {"this_property": ["r²SCAN single point with band energies, 8 runs (20 atoms, 352 k-points, spin-polarised): from 31 s (bands at 50 k-points) to 1.9 min (bands at 304 k-points) on 16 vCPUs, summing to 10 min.", "BoltzTraP2, band interpolation and Boltzmann transport, 4 runs (20 atoms, 22 bands): from 5 s (112 irreducible k-points) to 7 s (609 irreducible k-points) on 4 vCPUs (AMD EPYC), summing to 25 s.", "Together these used 2.8 vCPU-hours."]}}